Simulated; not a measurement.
{"formula": "Li2FeOsO6", "space_group": "R3", "property": "magnetocrystalline anisotropy and orbital moments", "method": {"name": "r²SCAN with spin–orbit coupling, by second variation with a local stand-in for r²SCAN's exchange–correlation kernel in the spins' response", "program": "dft", "known_error": "On 20 ferromagnetic metals in our tests, given their measured structures and orders, it had the measured easy direction for 15 and the anisotropy constant within a factor of two for 10, but another order can reverse its sign."}, "notes": ["The finest k-mesh has 3,456 points, with 65 empty bands and a smearing of 0.1 eV.", "An element's sites are numbered as they come in the structure.", "The remaining notes are on the crystal's structure and ground state.", "The magnetic orders were compared without spin–orbit coupling, which is strong on Os, and can change which is lowest.", "r²SCAN+U can choose the wrong magnetic order, or give one to a crystal that really has none."], "caution": "The crystal's structure or ground state is in some doubt; see the notes after the results.", "values": {"anisotropy_constant_MJ_per_m3": null}, "structure": {"cell": {"a": 5.021, "c": 13.36}, "sites": [["Li", "3a", 0, 0, 0], ["Li", "3a", 0, 0, 0.4982], ["Fe", "3a", 0, 0, 0.7138], ["Os", "3a", 0, 0, 0.2093], ["O", "9b", 0.0072, 0.3777, 0.9513], ["O", "9b", 0.0489, 0.6949, 0.7892]], "relaxed_in": "r²SCAN+U (U = 2.5 eV on Fe)", "starting_structure": "a calculated one from the Alexandria database"}, "ground_state": {"method": "r²SCAN+U", "program": "dft", "energy_above_hull_meV_per_atom": 27, "magnetic_order": "ferrimagnetic"}, "notes_on_the_results": {"notes": ["None of the figures below is given as a value, since it is an oxide or a halide that comes out as a metal, which is often false and then spoils the anisotropy.", "Spin–orbit coupling is added to the collinear state by second variation. In r²SCAN the spin moments within atomic spheres are Fe 3.70, Os −0.31, O1 0.05, O2 0.11 μB. This calculation leaves out the U, so its moments and gap differ from the ground state's. The net spin moment gives μ₀M = 0.48 T. The magnetic atoms are taken to be those of Fe.", "The easy axis comes out as c. Spins at right angles to it, along a, cost 4.63 meV per magnetic atom more, so K = 7.64 MJ/m³, to within about 0.20 from the k-points and their smearing.", "Orbital moments within atomic spheres, in second variation, with the spins along c and then along a, and positive where parallel to the atom's spin: Fe 0.040 and 0.031; Os −0.147 and −0.099; O1 0.004 and 0.005; O2 0.004 and 0.002 μB.", "The remaining notes are on the crystal's structure and ground state.", "The Fe ions lie on a symmetry axis and, by a rough count from the net moment, may have their d level partly filled, and no run started from a Jahn–Teller distortion that alternates from ion to ion. So r²SCAN+U could have missed a gap that needs such a distortion, or an order of the orbitals or charges.", "The crystal comes out as a metal with its U, which suits insulators: a U favours moments, and an order of charges or orbitals that would open a gap can be missed."]}, "run_times": {"this_property": ["r²SCAN single point with force-theorem magnetic anisotropy, 2 runs (10 atoms, 432 k-points, spin-polarised): 57 s and 71 s (3,456-point k-mesh for the non-self-consistent bands) on 16 vCPUs.", "pymatgen, Ewald sums of magnetic dipoles: 1 s on 4 vCPUs (Intel Xeon).", "Together these used 34 vCPU-minutes."]}}